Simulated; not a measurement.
{"series": "Ions by the loss of L from AlMe3L (L neutral), in the gas", "what_changes": "the ligand L", "about": "These values are gathered from the members' own records, and the series may have further members that aren't given here. A pair of members is compared in the methods that have both. The methods disagree on it if two put it in opposite orders, each by more than any stated margin, and it's otherwise too close to tell if one is within that margin. Signs are counted likewise. A percentage is null where the mean size is within the margin. Agreement between methods doesn't show that they're right.", "quantities": [{"quantity": "the threshold at 0 K of dissociative ionisation, in eV", "methods_and_checks": ["A threshold is the least energy that an electron has to bring for the parts at rest, with no barrier or resonance calculated, and a negative one means that the step gives out energy. Single points in PySCF, in a triple-zeta basis with diffuse functions (quadruple zeta for CCSD(T)), on ωB97X-D3(BJ) structures, with a shared spin–orbit shift and, unless the value is vertical, zero-point energy. A member may never have been made. Each ion has the lowest form that any start reached. Other isomers weren't searched for, and may lie lower. The check that follows covers only the members that are marked as within it. On 16 measured thresholds of dissociative ionisation (of halomethanes, three hydrides and three carbonyls), ωB97M-V is off by a mean of 0.25 eV (2.1%), which passes the limit of 3% that was set beforehand, as do its trends."], "members": [{"member": "e⁻ + AlMe3(C2H4) → AlMe3⁺ + C2H4 + 2 e⁻ (L = C2H4, ethylene)", "ωB97M-V": 9.2, "PBE0-D3(BJ)": 9.08, "r²SCAN-D4": 8.99, "B2GP-PLYP-D3(BJ)": 9.12, "CCSD(T)": 9.26}, {"member": "e⁻ + AlMe3(CO) → AlMe3⁺ + CO + 2 e⁻ (L = CO, carbonyl)", "ωB97M-V": 9.16, "PBE0-D3(BJ)": 9.09, "r²SCAN-D4": 9.03, "B2GP-PLYP-D3(BJ)": 9.13, "CCSD(T)": 9.26}, {"member": "e⁻ + AlMe3(PH3) → AlMe3⁺ + PH3 + 2 e⁻ (L = PH3, phosphine)", "ωB97M-V": 9.26, "PBE0-D3(BJ)": 9.22, "r²SCAN-D4": 9.11, "B2GP-PLYP-D3(BJ)": 9.29, "CCSD(T)": 9.38}, {"member": "e⁻ + AlMe3(PMe3) → AlMe3⁺ + PMe3 + 2 e⁻ (L = PMe3, trimethylphosphine)", "ωB97M-V": 9.76, "PBE0-D3(BJ)": 9.76, "r²SCAN-D4": 9.63, "B2GP-PLYP-D3(BJ)": 9.8, "CCSD(T)": 9.89}, {"member": "e⁻ + AlMe3(AsH3) → AlMe3⁺ + AsH3 + 2 e⁻ (L = AsH3, arsine)", "ωB97M-V": 9.19, "PBE0-D3(BJ)": 9.13, "r²SCAN-D4": 9.0, "B2GP-PLYP-D3(BJ)": 9.22, "CCSD(T)": 9.28}, {"member": "e⁻ + AlMe3(NH3) → AlMe3⁺ + NH3 + 2 e⁻ (L = NH3, ammine)", "ωB97M-V": 9.86, "PBE0-D3(BJ)": 9.74, "r²SCAN-D4": 9.66, "B2GP-PLYP-D3(BJ)": 9.82, "CCSD(T)": 9.97}, {"member": "e⁻ + AlMe3(NHMe2) → AlMe3⁺ + HNMe2 + 2 e⁻ (L = NHMe2, dimethylamine)", "ωB97M-V": 10.06, "PBE0-D3(BJ)": 9.91, "r²SCAN-D4": 9.85, "B2GP-PLYP-D3(BJ)": 10.03, "CCSD(T)": 10.21}, {"member": "e⁻ + AlMe3(NMe3) → AlMe3⁺ + NMe3 + 2 e⁻ (L = NMe3, trimethylamine)", "ωB97M-V": 10.07, "PBE0-D3(BJ)": 9.89, "r²SCAN-D4": 9.82, "B2GP-PLYP-D3(BJ)": 10.04, "CCSD(T)": 10.22}, {"member": "e⁻ + AlMe3(py) → AlMe3⁺ + pyridine + 2 e⁻ (L = py, pyridine)", "ωB97M-V": 9.98, "PBE0-D3(BJ)": 9.85, "r²SCAN-D4": 9.79, "B2GP-PLYP-D3(BJ)": 9.97, "CCSD(T)": 10.12}, {"member": "e⁻ + AlMe3(NCMe) → AlMe3⁺ + MeCN + 2 e⁻ (L = NCMe, acetonitrile)", "ωB97M-V": 9.6, "PBE0-D3(BJ)": 9.49, "r²SCAN-D4": 9.43, "B2GP-PLYP-D3(BJ)": 9.58, "CCSD(T)": 9.71}, {"member": "e⁻ + AlMe3(OH2) → AlMe3⁺ + H2O + 2 e⁻ (L = OH2, aqua)", "ωB97M-V": 9.55, "PBE0-D3(BJ)": 9.39, "r²SCAN-D4": 9.35, "B2GP-PLYP-D3(BJ)": 9.48, "CCSD(T)": 9.64}, {"member": "e⁻ + AlMe3(OMe2) → AlMe3⁺ + Me2O + 2 e⁻ (L = OMe2, dimethyl ether)", "ωB97M-V": 9.73, "PBE0-D3(BJ)": 9.53, "r²SCAN-D4": 9.5, "B2GP-PLYP-D3(BJ)": 9.69, "CCSD(T)": 9.86}, {"member": "e⁻ + AlMe3(thf) → AlMe3⁺ + THF + 2 e⁻ (L = thf, tetrahydrofuran)", "ωB97M-V": 9.87, "PBE0-D3(BJ)": 9.67, "r²SCAN-D4": 9.63, "B2GP-PLYP-D3(BJ)": 9.83, "CCSD(T)": 9.99}, {"member": "e⁻ + AlMe3(SMe2) → AlMe3⁺ + Me2S + 2 e⁻ (L = SMe2, dimethyl sulfide)", "ωB97M-V": 9.6, "PBE0-D3(BJ)": 9.52, "r²SCAN-D4": 9.42, "B2GP-PLYP-D3(BJ)": 9.59, "CCSD(T)": 9.71}], "agreement": {"margin": 0.05, "all methods": {"on_each_member's_sign": {"agree": 14, "disagree": 0}, "on_each_pair's_order": {"agree": 77, "disagree": 1, "too_close_to_tell": 13}}, "PBE0-D3(BJ) against ωB97M-V": {"on_each_member's_sign": {"agree": 14, "disagree": 0}, "on_each_pair's_order": {"agree": 77, "disagree": 1, "too_close_to_tell": 13}, "mean_difference": -0.116, "mean_absolute_difference_as_percent_of_the_mean_size": 1.2, "mean_absolute_difference_in_changes_between_members_as_percent_of_their_mean_size": 18.6}, "r²SCAN-D4 against ωB97M-V": {"on_each_member's_sign": {"agree": 14, "disagree": 0}, "on_each_pair's_order": {"agree": 79, "disagree": 0, "too_close_to_tell": 12}, "mean_difference": -0.191, "mean_absolute_difference_as_percent_of_the_mean_size": 2.0, "mean_absolute_difference_in_changes_between_members_as_percent_of_their_mean_size": 11.4}, "B2GP-PLYP-D3(BJ) against ωB97M-V": {"on_each_member's_sign": {"agree": 14, "disagree": 0}, "on_each_pair's_order": {"agree": 80, "disagree": 0, "too_close_to_tell": 11}, "mean_difference": -0.0214, "mean_absolute_difference_as_percent_of_the_mean_size": 0.4, "mean_absolute_difference_in_changes_between_members_as_percent_of_their_mean_size": 10.6}, "CCSD(T) against ωB97M-V": {"on_each_member's_sign": {"agree": 14, "disagree": 0}, "on_each_pair's_order": {"agree": 82, "disagree": 0, "too_close_to_tell": 9}, "mean_difference": 0.115, "mean_absolute_difference_as_percent_of_the_mean_size": 1.2, "mean_absolute_difference_in_changes_between_members_as_percent_of_their_mean_size": 7.5}}}, {"quantity": "the threshold at 0 K of dissociative attachment, with the electron on what remains, in eV", "methods_and_checks": ["A threshold is the least energy that an electron has to bring for the parts at rest, with no barrier or resonance calculated, and a negative one means that the step gives out energy. Single points in PySCF, in a triple-zeta basis with diffuse functions (quadruple zeta for CCSD(T)), on ωB97X-D3(BJ) structures, with a shared spin–orbit shift and, unless the value is vertical, zero-point energy. A member may never have been made. Each ion has the lowest form that any start reached. Other isomers weren't searched for, and may lie lower. Thresholds of attachment aren't checked against measurements."], "members": [{"member": "e⁻ + AlMe3(C2H4) → AlMe3⁻ + C2H4 (L = C2H4, ethylene)", "ωB97M-V": 0.5, "PBE0-D3(BJ)": 0.33, "r²SCAN-D4": 0.28, "B2GP-PLYP-D3(BJ)": 0.4, "CCSD(T)": 0.31}, {"member": "e⁻ + AlMe3(CO) → AlMe3⁻ + CO (L = CO, carbonyl)", "ωB97M-V": 0.46, "PBE0-D3(BJ)": 0.35, "r²SCAN-D4": 0.32, "B2GP-PLYP-D3(BJ)": 0.41, "CCSD(T)": 0.31}, {"member": "e⁻ + AlMe3(PH3) → AlMe3⁻ + PH3 (L = PH3, phosphine)", "ωB97M-V": 0.56, "PBE0-D3(BJ)": 0.47, "r²SCAN-D4": 0.39, "B2GP-PLYP-D3(BJ)": 0.56, "CCSD(T)": 0.44}, {"member": "e⁻ + AlMe3(PMe3) → AlMe3⁻ + PMe3 (L = PMe3, trimethylphosphine)", "ωB97M-V": 1.06, "PBE0-D3(BJ)": 1.01, "r²SCAN-D4": 0.91, "B2GP-PLYP-D3(BJ)": 1.08, "CCSD(T)": 0.95}, {"member": "e⁻ + AlMe3(AsH3) → AlMe3⁻ + AsH3 (L = AsH3, arsine)", "ωB97M-V": 0.49, "PBE0-D3(BJ)": 0.38, "r²SCAN-D4": 0.28, "B2GP-PLYP-D3(BJ)": 0.49, "CCSD(T)": 0.34}, {"member": "e⁻ + AlMe3(NH3) → AlMe3⁻ + NH3 (L = NH3, ammine)", "ωB97M-V": 1.16, "PBE0-D3(BJ)": 0.99, "r²SCAN-D4": 0.95, "B2GP-PLYP-D3(BJ)": 1.09, "CCSD(T)": 1.02}, {"member": "e⁻ + AlMe3(NHMe2) → AlMe3⁻ + HNMe2 (L = NHMe2, dimethylamine)", "ωB97M-V": 1.36, "PBE0-D3(BJ)": 1.16, "r²SCAN-D4": 1.13, "B2GP-PLYP-D3(BJ)": 1.3, "CCSD(T)": 1.26}, {"member": "e⁻ + AlMe3(NMe3) → AlMe3⁻ + NMe3 (L = NMe3, trimethylamine)", "ωB97M-V": 1.37, "PBE0-D3(BJ)": 1.14, "r²SCAN-D4": 1.11, "B2GP-PLYP-D3(BJ)": 1.31, "CCSD(T)": 1.27}, {"member": "e⁻ + AlMe3(py) → AlMe3⁻ + pyridine (L = py, pyridine)", "ωB97M-V": 1.27, "PBE0-D3(BJ)": 1.1, "r²SCAN-D4": 1.08, "B2GP-PLYP-D3(BJ)": 1.24, "CCSD(T)": 1.18}, {"member": "e⁻ + AlMe3(NCMe) → AlMe3⁻ + MeCN (L = NCMe, acetonitrile)", "ωB97M-V": 0.9, "PBE0-D3(BJ)": 0.74, "r²SCAN-D4": 0.72, "B2GP-PLYP-D3(BJ)": 0.86, "CCSD(T)": 0.76}, {"member": "e⁻ + AlMe3(OH2) → AlMe3⁻ + H2O (L = OH2, aqua)", "ωB97M-V": 0.85, "PBE0-D3(BJ)": 0.64, "r²SCAN-D4": 0.63, "B2GP-PLYP-D3(BJ)": 0.76, "CCSD(T)": 0.69}, {"member": "e⁻ + AlMe3(OMe2) → AlMe3⁻ + Me2O (L = OMe2, dimethyl ether)", "ωB97M-V": 1.03, "PBE0-D3(BJ)": 0.78, "r²SCAN-D4": 0.78, "B2GP-PLYP-D3(BJ)": 0.96, "CCSD(T)": 0.91}, {"member": "e⁻ + AlMe3(thf) → AlMe3⁻ + THF (L = thf, tetrahydrofuran)", "ωB97M-V": 1.17, "PBE0-D3(BJ)": 0.92, "r²SCAN-D4": 0.92, "B2GP-PLYP-D3(BJ)": 1.11, "CCSD(T)": 1.04}, {"member": "e⁻ + AlMe3(SMe2) → AlMe3⁻ + Me2S (L = SMe2, dimethyl sulfide)", "ωB97M-V": 0.9, "PBE0-D3(BJ)": 0.77, "r²SCAN-D4": 0.71, "B2GP-PLYP-D3(BJ)": 0.86, "CCSD(T)": 0.76}], "agreement": {"margin": 0.05, "all methods": {"on_each_member's_sign": {"agree": 14, "disagree": 0}, "on_each_pair's_order": {"agree": 76, "disagree": 1, "too_close_to_tell": 14}}, "PBE0-D3(BJ) against ωB97M-V": {"on_each_member's_sign": {"agree": 14, "disagree": 0}, "on_each_pair's_order": {"agree": 77, "disagree": 1, "too_close_to_tell": 13}, "mean_difference": -0.164, "mean_absolute_difference_as_percent_of_the_mean_size": 17.6, "mean_absolute_difference_in_changes_between_members_as_percent_of_their_mean_size": 18.8}, "r²SCAN-D4 against ωB97M-V": {"on_each_member's_sign": {"agree": 14, "disagree": 0}, "on_each_pair's_order": {"agree": 78, "disagree": 0, "too_close_to_tell": 13}, "mean_difference": -0.205, "mean_absolute_difference_as_percent_of_the_mean_size": 21.9, "mean_absolute_difference_in_changes_between_members_as_percent_of_their_mean_size": 11.4}, "B2GP-PLYP-D3(BJ) against ωB97M-V": {"on_each_member's_sign": {"agree": 14, "disagree": 0}, "on_each_pair's_order": {"agree": 80, "disagree": 0, "too_close_to_tell": 11}, "mean_difference": -0.0464, "mean_absolute_difference_as_percent_of_the_mean_size": 5.3, "mean_absolute_difference_in_changes_between_members_as_percent_of_their_mean_size": 10.4}, "CCSD(T) against ωB97M-V": {"on_each_member's_sign": {"agree": 14, "disagree": 0}, "on_each_pair's_order": {"agree": 82, "disagree": 0, "too_close_to_tell": 9}, "mean_difference": -0.131, "mean_absolute_difference_as_percent_of_the_mean_size": 14.1, "mean_absolute_difference_in_changes_between_members_as_percent_of_their_mean_size": 8.2}}}]}